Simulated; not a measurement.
{"film": "amorphous Ga–Zn oxide (Ga:Zn = 2:1)", "defect": "one added H", "series": "Added H atoms in amorphous Ga–Zn oxide (Ga:Zn = 2:1), from site to site", "method": "Plane-wave PAW DFT in our DFT code, at the one k-point (¼, ¼, ¼) and at the film's own fixed lattice. r²SCAN found the structures, with the middle of a smooth cutoff at 330 eV in the searches and then at 540 eV. HSE06, DD-PBE0 and HISS are single points at those structures, at 510 eV. DD-PBE0 has 1/ε∞ = 0.313 of exact exchange, by the film's calculated ε∞, and HISS is a double range-separated hybrid. An even number of electrons was relaxed without spin, and then tested for a lower magnetic state in r²SCAN, but in the hybrids only at saddles with a narrow gap. \"HSE06, relaxed\" is no single point, but has each structure converged again in HSE06. At each charge DFT relaxed starting structures about the site, and for a full shell that stayed there a learned potential proposed more. The lowest form at the site was taken, which needn't be the lowest in the cell. Where hops were searched, it then settled, step by step, into any lower minimum that it reaches with its electrons kept, either over less than 0.2 eV or, if that minimum is no hop away, by a way no higher than its lowest hop. Values are for the settled form unless they say otherwise. H was searched throughout one sphere, of radius 3.5 Å about an O, so its forms lie at different places. At +1 it's a hydroxyl. At −1 it was searched as H⁻ on metal, and separately as a hydroxyl beside two electrons that metals trap within 4.2 Å of the H, and a level takes the lower of those in each method unless it says otherwise. That second search mostly began by drawing two metals together as the O between them made way. It had no learned potential, hops or settling, so how fast its form arises is unknown, and charge 0 wasn't started from it. A formation energy has the Fermi level at the conduction edge, counts O from ½O₂ and H from ½H₂ at rest, and has Kumagai and Oba's correction for a charge's images. A level (q/q′) is the Fermi level at which those charges tie. Levels are counted from the same method's conduction edge in the perfect cell, with its atoms at rest, so a negative one is in the gap and a positive one in the band. That edge is at Γ, from a 2×2×2 mesh. Electrons that spread over more than a quarter of the atoms are the band's, and give no value. Atoms' shares and charges, lengths and harmonic wavenumbers are r²SCAN's. A free energy adds the ideal gas and three modes for each atom that comes or goes, and no other change in the film's vibrations or edges. To see whether the glass itself had relaxed, each full shell's form was undone, with any missing O put back in the best of up to 25 holes. A form one hop away wasn't, and may include such a gain. It's the end of one of the lowest few hops, and others may end lower. In, Ga and Zn count as bonded to O within 2.65, 2.35 and 2.5 Å, and to H within 2.45, 2.2 and 2.25. A bond to O is broken or made if it passes that by 0.15 Å on both sides. Coordinates are in Å from the O, the vacant site, the H or the middle of two H.", "film's_making": "The film is modelled by 8 cubic, periodic and stoichiometric cells of 168 atoms, with no surface and no hydrogen of their own. A learned potential cooled each from a melt, at 10 K/ps from 1,900 to 700 K, at no pressure. r²SCAN relaxed the cells to zero pressure, though a cube keeps a shear stress of about 1 GPa, and aged them: it put a vacancy (neutral, and +2) or a proton at each O, or a hydride beside each metal atom, relaxed, undid that and relaxed again, and kept any form that was over 0.04 eV lower with no O–O or metal–metal bond. A wider search can still find lower ones. A sputtered or ALD film isn't made so, and its structure may differ.", "known_errors": "At 34 sites r²SCAN's search was repeated with twice the effort and another seed. Of their 60 forms, 49 kept their energy within 0.05 eV. Seven came out lower, by up to 0.4 eV (about 30% of r²SCAN's gap), and four higher, by up to 0.75. Forms in five compositions were relaxed again in cells eight times as large, in r²SCAN at the lower cutoff and with no new search. Some bare vacancies then gave their electrons to the band, and fell by 0.4 to 1.5 eV (30% of r²SCAN's gap or more), so the small cell can hold forms that a film wouldn't. They were all three neutral ones whose filled level lay within 0.3 eV of the conduction edge, three of 13 from there to 0.7, and seven of nine at +1 within 0.6, but none of 13 deeper forms. With electrons kept at the defect, 39 levels moved by 0.05 eV (root mean square; 4% of that gap), and 81 formation energies by 0.06, but 20 others, in which more than five atoms move over 0.5 Å, by 0.18 (15%). At the same structures, 16 r²SCAN levels differed in VASP by 0.04 eV, and 40 formation energies by 0.07 (root mean squares; 3 and 5% of the gap). From each method's conduction edge, 29 levels lay on average 0.57 eV higher in r²SCAN than in the RPA with G₀W₀'s edge, and 0.40 higher in HSE06 (19 and 14% of G₀W₀'s gap). DD-PBE0's and HISS's differed from the RPA's by 2 and 5% of it (root mean squares), though their gaps are 17% wider. Those tests were made before the hydroxyl was searched at −1. With about twice the starts its energy stayed within 0.05 eV at 17 of 24 sites, fell at six, by up to 0.3 eV (about 25% of r²SCAN's gap), and rose at one, by 0.4. A site then also starts from the whole cell's other minima, which lowered about one in eight, by a median of 0.3 eV and up to 1.2. Others may be missed by as much. In cells eight times as large, 20 forms with two electrons trapped beside one H were relaxed again too. Five of the nine whose filled level lay over r²SCAN's conduction edge or within 0.3 eV of it gave them to the band, but none of 11 deeper ones. With their electrons kept, their levels moved by 0.05 eV (root mean square; 3% of r²SCAN's gap). With the hydroxyl, 13 r²SCAN levels differed in VASP by 0.02 eV (2% of the gap), and 11 lay on average 0.57 eV over the RPA's, HSE06's 0.36 over, DD-PBE0's 0.04 under and HISS's 0.06 over (19, 12, 1 and 2% of G₀W₀'s gap). The correction for images puts its whole charge at the H, which by a model of two point charges lowers its level by about 0.02 eV.", "lab_check": "We found no measured thermodynamic level or formation energy of this defect in an amorphous film, so those and their trends with composition are unchecked. r²SCAN and HSE06 make H a shallow donor in crystalline ZnO, In₂O₃ and β-Ga₂O₃, as H or muonium is observed to be, while DD-PBE0 and HISS put its (+1/−1) level 0.3 eV under β-Ga₂O₃'s conduction edge. In dense amorphous InGaZnO₄ each method makes the lowest H⁺ stabler than the lowest H⁻ up to the conduction edge, in all eight cells, and in HSE06 no neutral atom was stable at any of 58 sites, as measured carriers and muons imply. A hydroxyl beside two trapped electrons, which was searched after that check, is stabler than the cell's lowest H⁺ at the edge in one of them in DD-PBE0 and HISS, and in none in r²SCAN or HSE06. With no bar set, H⁻'s filled level there (at the 50 or so sites where it stood out from the valence band) was on average 27% shallower in HSE06 than a measured state that grows with H but may be OH's, and 3 to 6% deeper in HISS and DD-PBE0. Five of hydrogen's harmonic wavenumbers in crystalline ZnO and In₂O₃ were 5.3% from measured ones in r²SCAN (root mean square, with the stretches' anharmonicity taken out), which just misses our bar of 5%. HSE06's gap of amorphous InGaZnO₄ is 21% under measured ones, and DD-PBE0's and HISS's are 8 to 9% over.", "cell": {"atoms": "Ga48 Zn24 O96", "side_Å": 12.69, "film's_density_g/cm³": 5.08}, "site": "cell 3, site 93, an O that was chosen at random, apart from its cell's others", "cell's_gap_eV": {"r²SCAN": 1.63, "HSE06": 2.83, "DD-PBE0": 4.18, "HISS": 3.8, "HSE06, relaxed": 2.89}, "calculated_static_permittivity_in_the_correction": 10.4, "charges": [{"charge": "+1", "starting_structures": "62, of which 17 went to another place or bonding", "hydrogen_is": "a hydroxyl", "hydrogen": [{"nearest_O_Å": 0.973, "next_O_Å": 2.12, "between_those_O_Å": 2.77, "nearest_O's_metals": "Ga at 1.93 Å (5 O), Zn at 2.08 Å (5 O), Zn at 2.16 Å (5 O)", "Bader_charge_e": 0.59}], "from_the_chosen_site_Å": 3.25, "film's_change": {"furthest_move": "O by 0.56 Å", "move_over_0.5_Å": "1 O", "bonds_broken": "1 Zn–O", "bonds_made": "1 Zn–O"}, "atoms_within_3.5_Å_xyz": "H 0.00 0.00 0.00; O 0.67 0.32 -0.63; O 0.33 -0.09 2.09; O -1.81 -1.09 0.24; Zn 1.76 1.34 0.83; Ga -0.36 1.15 -2.04; Ga -1.03 -1.34 1.87; Zn 1.90 -1.34 -1.25; Ga -1.24 -1.98 -1.29; O -1.94 1.67 -1.24; O 0.40 -2.67 -0.93; O -1.29 -0.63 -2.57; Zn -3.02 0.34 -0.34; Zn 1.78 -1.59 2.09; O 0.80 3.07 0.77; O 2.90 -1.47 0.50; O 0.10 -2.80 1.93; O 0.79 2.69 -2.07", "H's_wavenumbers_cm⁻¹": [3608, 953, 781], "formation_energy_eV": {"r²SCAN": -0.44, "HSE06": -0.21, "DD-PBE0": 0.31, "HISS": 0.11, "HSE06, relaxed": -0.18}, "of_which_the_images'_correction_in_r²SCAN_eV": 0.13, "to_add_for_a_free_energy_eV": {"for its H, against 0.05 bar of H₂": {"100 °C": 0.45, "250 °C": 0.57}}}, {"charge": "0", "searched_without": "any start from the hydroxyl beside trapped electrons, which with one electron may be a form too, and the lowest", "starting_structures": "2, of which 1 gave electrons to the conduction band", "hydrogen_is": "H on metal", "hydrogen": [{"nearest_O_Å": 2.347, "its_metals": "Zn at 1.71 Å (4 O), Ga at 1.91 Å (5 O)", "Bader_charge_e": -0.16}], "from_the_chosen_site_Å": 2.83, "film's_change": {"furthest_move": "O by 0.17 Å"}, "formation_energy_eV": {"r²SCAN": 2.15, "HSE06": 2.48, "DD-PBE0": 2.55, "HISS": 2.61}}, {"charge": "−1", "searched_as": "H⁻ on metal", "starting_structures": "45, of which 11 went to another place or bonding and 4 gave electrons to the conduction band", "hydrogen_is": "H on metal", "hydrogen": [{"nearest_O_Å": 2.423, "its_metals": "Ga at 1.67 Å (5 O), Zn at 1.75 Å (4 O)", "Bader_charge_e": -0.5}], "from_the_chosen_site_Å": 2.56, "film's_change": {"furthest_move": "O by 0.28 Å"}, "atoms_within_3.5_Å_xyz": "H 0.00 0.00 0.00; Ga 1.63 -0.26 0.22; Zn -1.71 -0.35 -0.15; Ga 0.05 1.74 -1.41; O 1.75 1.05 -1.32; O -1.34 0.62 -1.94; O 1.16 -1.45 1.67; O -1.69 -0.41 1.80; O -0.66 2.56 0.10; O 1.53 1.21 1.83; O 1.88 -1.61 -1.19; O -1.80 -2.27 -0.58; Zn -0.69 -2.06 2.07; Ga 0.33 2.59 1.63; Zn 1.97 -0.48 -2.78", "H's_wavenumbers_cm⁻¹": [1773, 998, 691], "highest_filled_Kohn–Sham_level_with_over_8%_on_H,_where_near_or_over_the_valence_edge_eV": {"r²SCAN": -1.02, "HSE06": -2.03, "DD-PBE0": -3.3, "HISS": -2.82, "HSE06, relaxed": -2.07}, "formation_energy_eV": {"r²SCAN": 1.16, "HSE06": 0.98, "DD-PBE0": 0.42, "HISS": 0.6, "HSE06, relaxed": 0.94}, "of_which_the_images'_correction_in_r²SCAN_eV": 0.14, "to_add_for_a_free_energy_eV": {"for its H, against 0.05 bar of H₂": {"100 °C": 0.33, "250 °C": 0.45}}}, {"charge": "−1", "searched_as": "a hydroxyl beside two trapped electrons", "starting_structures": "83, of which 19 gave electrons to the conduction band, 27 went to another place or bonding and 3 trapped their charge elsewhere in the film", "hydrogen_is": "a hydroxyl", "hydrogen": [{"nearest_O_Å": 0.99, "next_O_Å": 1.65, "between_those_O_Å": 2.63, "nearest_O's_metals": "Ga at 1.89 Å (4 O), Zn at 2.09 Å (4 O), Zn at 2.45 Å (5 O)", "Bader_charge_e": 0.59}], "trapped_electrons": {"of_the_highest_filled_level": "Ga with 2 O has 29% (and gains 0.92 e), Ga with 4 O has 10% (and gains 0.24 e)", "closest_of_those_metals": "Ga–Ga at 2.59 Å, against 3.38 in the perfect film"}, "from_the_chosen_site_Å": 2.6, "film's_change": {"furthest_move": "O by 1.13 Å", "move_over_0.5_Å": "2 O and 2 Ga", "bonds_broken": "3 Ga–O and 1 Zn–O", "bonds_made": "2 Ga–O and 1 Zn–O"}, "atoms_within_3.5_Å_xyz": "H 0.00 0.00 0.00; O 0.02 -0.03 -0.99; O 0.15 -0.01 1.64; Ga 0.92 1.59 1.12; Ga -1.40 -1.27 -1.19; Zn 1.53 -1.47 -1.03; O 2.18 1.38 -0.17; O -0.52 2.56 0.55; O -2.52 -1.20 0.28; O -0.15 -2.65 -1.10; Ga 1.32 -1.32 2.24; Ga -1.86 -0.95 2.23; O 2.04 -2.18 0.72; Zn 1.35 1.54 -2.32; O -0.87 -2.60 2.11", "H's_wavenumbers_cm⁻¹": [3177, 1287, 915], "trapped_electrons'_Kohn–Sham_level_eV": {"r²SCAN": -1.0, "HSE06": -1.74, "DD-PBE0": -2.92, "HISS": -2.37, "HSE06, relaxed": -1.77}, "formation_energy_eV": {"r²SCAN": 1.07, "HSE06": 0.79, "DD-PBE0": 0.26, "HISS": 0.5, "HSE06, relaxed": 0.77}, "of_which_the_images'_correction_in_r²SCAN_eV": 0.11, "to_add_for_a_free_energy_eV": {"for its H, against 0.05 bar of H₂": {"100 °C": 0.45}}, "relaxed_at_+1,_in_r²SCAN_at_the_lower_cutoff": {"over_the_form_given_at_+1_eV": 0.62, "film's_furthest_atom_from_its_first_place_Å": 0.6}}], "level_(+1/−1)_from_the_conduction_edge_eV": {"r²SCAN": 0.76, "HSE06": 0.5, "DD-PBE0": -0.02, "HISS": 0.19, "HSE06, relaxed": 0.48}, "that_level_with_each_form_at_−1_eV": {"searched as H⁻ on metal": {"r²SCAN": 0.8, "HSE06": 0.59, "DD-PBE0": 0.05, "HISS": 0.25, "HSE06, relaxed": 0.56}, "searched as a hydroxyl beside two trapped electrons": {"r²SCAN": 0.76, "HSE06": 0.5, "DD-PBE0": -0.02, "HISS": 0.19, "HSE06, relaxed": 0.48}}, "stable_charge_at_the_conduction_edge,_before_any_hop": {"r²SCAN": "+1", "HSE06": "+1", "DD-PBE0": "−1", "HISS": "+1", "HSE06, relaxed": "+1"}, "those_methods_agree_on_it": false, "repeats": [{"method": "r²SCAN in VASP 6.6.1, with its usual PAW potentials (In_d, Ga_d, Zn, O and H), at 600 eV and at the same k-point and structures. Where a filled level lies within 0.5 eV of the conduction edge, the lower of a singlet and a triplet is taken. A charged cell's PBEsol start warns of BRMIX, as it begins from neutral atoms. The gases, the alignment, the gap and the edge are VASP's own, the last two from a run at Γ alone.", "cell's_gap_eV": 1.57, "formation_energy_by_charge,_with_the_first_form_at_−1_eV": {"+1": -0.44, "−1": 1.18}, "level_(+1/−1)_with_the_first_form_at_−1,_from_the_conduction_edge_eV": 0.81}], "notes": ["At charge 0, relaxing in HSE06 led to another structure, with a move of 0.7 Å, so that has no value."], "note_on_the_runs": "A run of rough relaxations has up to four, with the time of all and the steps of the longest.", "run_times": ["rough r²SCAN relaxations of a search, in our DFT code, 56 runs (168 to 169 atoms): 66 to 2,314 s each on 4 vCPUs (AMD EPYC, Intel Xeon).", "relaxations with a learned potential, and not DFT, 2 runs (169 atoms): 6 to 8 s each on one shared H100.", "r²SCAN relaxation and single point, in our DFT code, 5 runs (168 to 169 atoms): 216 to 640 s each on 8 vCPUs (Intel Xeon).", "single points in HSE06, DD-PBE0, HISS, with the search for lower states, in our DFT code, 5 runs (168 to 169 atoms): 38 to 90 s each on one H100.", "HSE06 relaxation and single point, in our DFT code, 5 runs (168 to 169 atoms): 20 to 43 s each on one H100.", "r²SCAN force constants by finite differences, in our DFT code, 3 runs (169 atoms): 382 to 1,328 s each on 8 vCPUs (Intel Xeon).", "the molecule H₂ in each method, in our DFT code (2 atoms): 56 s on one H200.", "single points in r²SCAN, HSE06, DD-PBE0, HISS, with the search for lower states, in our DFT code (168 atoms): 125 s on one H100.", "single points in HSE06, with the search for lower states, in our DFT code (168 atoms): 35 s on one H100."]}